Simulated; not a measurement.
{"series": "HfO2 with n Al on cation sites and n Nb on cation sites, in a cell of 32 formula units, stress-free", "what_changes": "the number n", "about": "These values are gathered from the members' own records, and the series may have further members that aren't given here. A pair of members is compared in the methods that have both. The methods disagree on it if two put it in opposite orders, each by more than any stated margin, and it's otherwise too close to tell if one is within that margin. Signs are counted likewise. A percentage is null where the mean size is within the margin. Agreement between methods doesn't show that they're right.", "quantities": [{"quantity": "the monoclinic (P2₁/c) phase's energy over the polar phase's, in meV per formula unit", "methods_and_checks": ["DFT, from structures that the learned potential PET-MAD proposed. Each semilocal functional has its own relaxations, and any other method is a single point on those of r²SCAN+rVV10. The nearest checks against measurements follow, for r²SCAN+rVV10. The tetragonal phase's energy over the monoclinic's at 0 K, against the heats of that change in hot HfO2 and ZrO2: 28% too high on 2 values (mark 30%); the change is 98% off. This missed our marks. Whether the dopants with which one lab found a high remanent polarisation (Y, La, Sr, Ba, Nd, Sm and Er) favour polar over monoclinic HfO2, at 6.25%, more than those with a low one (Al, Ga, In, Mg, Co and Ni): 42 of 42 pairs go the right way. This met our marks. The order within either group wasn't tested. Which way HfO2's phases move with more Y, Sr, Ba, Mg or Ce, against experiment: 5 of 6 go the right way. This met our marks. The wrong one is Mg's."], "members": [{"member": "n = 0 (Hf32O64)", "r²SCAN+rVV10": -44.2, "r²SCAN": -61.7, "PBEsol": -60.8, "LDA": -49.6, "HSE06": -69.3, "RPA@r²SCAN": -45.1}, {"member": "n = 1 (Hf30AlNbO64)", "r²SCAN+rVV10": -47.7, "r²SCAN": -64.4, "PBEsol": -63.5, "LDA": -53.1, "HSE06": -72.4}, {"member": "n = 2 (Hf28Al2Nb2O64)", "r²SCAN+rVV10": -45.1, "r²SCAN": -61.0, "PBEsol": -60.2, "LDA": -50.7, "HSE06": -69.4}, {"member": "n = 4 (Hf24Al4Nb4O64)", "note": "The polar phase isn't kept in r²SCAN.", "r²SCAN+rVV10": -52.7, "PBEsol": -66.3, "LDA": -61.1, "HSE06": -67.5}], "agreement": {"margin": 2.0, "all methods": {"on_each_member's_sign": {"agree": 4, "disagree": 0}, "on_each_pair's_order": {"agree": 2, "disagree": 1, "too_close_to_tell": 3}}, "PBEsol against r²SCAN+rVV10": {"on_each_member's_sign": {"agree": 4, "disagree": 0}, "on_each_pair's_order": {"agree": 5, "disagree": 0, "too_close_to_tell": 1}, "mean_difference": -15.3, "mean_absolute_difference_as_percent_of_the_mean_size": 32.2, "mean_absolute_difference_in_changes_between_members_as_percent_of_their_mean_size": 34.5}, "LDA against r²SCAN+rVV10": {"on_each_member's_sign": {"agree": 4, "disagree": 0}, "on_each_pair's_order": {"agree": 5, "disagree": 0, "too_close_to_tell": 1}, "mean_difference": -6.2, "mean_absolute_difference_as_percent_of_the_mean_size": 13.1, "mean_absolute_difference_in_changes_between_members_as_percent_of_their_mean_size": 32.7}, "HSE06 against r²SCAN+rVV10": {"on_each_member's_sign": {"agree": 4, "disagree": 0}, "on_each_pair's_order": {"agree": 2, "disagree": 1, "too_close_to_tell": 3}, "mean_difference": -22.2, "mean_absolute_difference_as_percent_of_the_mean_size": 46.9, "mean_absolute_difference_in_changes_between_members_as_percent_of_their_mean_size": 111.4}, "r²SCAN against r²SCAN+rVV10": {"on_each_member's_sign": {"agree": 3, "disagree": 0}, "on_each_pair's_order": {"agree": 2, "disagree": 0, "too_close_to_tell": 1}, "mean_difference": -16.7, "mean_absolute_difference_as_percent_of_the_mean_size": 36.6, "mean_absolute_difference_in_changes_between_members_as_percent_of_their_mean_size": 45.7}}}, {"quantity": "the tetragonal (P4₂/nmc) phase's energy over the polar phase's, in meV per formula unit", "methods_and_checks": ["DFT, from structures that the learned potential PET-MAD proposed. Each semilocal functional has its own relaxations, and any other method is a single point on those of r²SCAN+rVV10. The nearest checks against measurements follow, for r²SCAN+rVV10. The tetragonal phase's energy over the monoclinic's at 0 K, against the heats of that change in hot HfO2 and ZrO2: 28% too high on 2 values (mark 30%); the change is 98% off. This missed our marks. Whether the dopants with which one lab found a high remanent polarisation (Y, La, Sr, Ba, Nd, Sm and Er) favour polar over monoclinic HfO2, at 6.25%, more than those with a low one (Al, Ga, In, Mg, Co and Ni): 42 of 42 pairs go the right way. This met our marks. The order within either group wasn't tested. Which way HfO2's phases move with more Y, Sr, Ba, Mg or Ce, against experiment: 5 of 6 go the right way. This met our marks. The wrong one is Mg's."], "members": [{"member": "n = 0 (Hf32O64)", "r²SCAN+rVV10": 81.3, "r²SCAN": 82.7, "PBEsol": 75.3, "LDA": 68.3, "HSE06": 77.2, "RPA@r²SCAN": 74.4}, {"member": "n = 1 (Hf30AlNbO64)", "note": "Its own record lists a doubt. Of the Hf and Zr that could have eight bonds in the tetragonal cell, fewer keep them in r²SCAN (30%) and PBEsol (30%) than in r²SCAN+rVV10 (70%). So that cell has distorted there, and part of the difference between the functionals is one of structure.", "r²SCAN+rVV10": 53.6, "PBEsol": 49.5, "LDA": 48.4, "HSE06": 46.3}, {"member": "n = 2 (Hf28Al2Nb2O64)", "note": "Its own record lists a doubt. The cell that is listed as tetragonal is so only on average. It has distorted with the cell's own period, and only 39% of the Hf and Zr that could have eight bonds keep them. An undistorted tetragonal phase would lie higher.", "r²SCAN+rVV10": 26.7, "r²SCAN": 18.9, "PBEsol": 24.3, "LDA": 29.0, "HSE06": 15.4}, {"member": "n = 4 (Hf24Al4Nb4O64)", "note": "No value, as the tetragonal phase relaxed to a structure nearer to the polar phase."}]}, {"quantity": "the polar phase's gap, in eV", "methods_and_checks": ["DFT, from structures that the learned potential PET-MAD proposed. Each semilocal functional has its own relaxations, and any other method is a single point on those of r²SCAN+rVV10. The gap counts a defect's level. The nearest checks against measurements follow. The HSE06 gap, against a film of Hf0.5Zr0.5O2: 6% too high on 1 value (mark 10%). This met our marks."], "members": [{"member": "n = 0 (Hf32O64)", "r²SCAN+rVV10": 4.98, "r²SCAN": 4.98, "PBEsol": 4.38, "LDA": 4.37, "HSE06": 6.14, "G₀W₀@r²SCAN": 6.47}, {"member": "n = 1 (Hf30AlNbO64)", "r²SCAN+rVV10": 3.45, "r²SCAN": 3.45, "PBEsol": 3.05, "LDA": 3.06, "HSE06": 4.56}, {"member": "n = 2 (Hf28Al2Nb2O64)", "r²SCAN+rVV10": 3.58, "r²SCAN": 3.59, "PBEsol": 3.17, "LDA": 3.18, "HSE06": 4.71}, {"member": "n = 4 (Hf24Al4Nb4O64)", "note": "The polar phase isn't kept in r²SCAN.", "r²SCAN+rVV10": 3.48, "PBEsol": 3.08, "LDA": 2.97, "HSE06": 4.6}], "agreement": {"margin": 0.03, "all methods": {"on_each_member's_sign": {"agree": 4, "disagree": 0}, "on_each_pair's_order": {"agree": 5, "disagree": 1}}, "PBEsol against r²SCAN+rVV10": {"on_each_member's_sign": {"agree": 4, "disagree": 0}, "on_each_pair's_order": {"agree": 5, "disagree": 0, "too_close_to_tell": 1}, "mean_difference": -0.453, "mean_absolute_difference_as_percent_of_the_mean_size": 11.7, "mean_absolute_difference_in_changes_between_members_as_percent_of_their_mean_size": 13.0}, "LDA against r²SCAN+rVV10": {"on_each_member's_sign": {"agree": 4, "disagree": 0}, "on_each_pair's_order": {"agree": 5, "disagree": 0, "too_close_to_tell": 1}, "mean_difference": -0.478, "mean_absolute_difference_as_percent_of_the_mean_size": 12.3, "mean_absolute_difference_in_changes_between_members_as_percent_of_their_mean_size": 16.4}, "HSE06 against r²SCAN+rVV10": {"on_each_member's_sign": {"agree": 4, "disagree": 0}, "on_each_pair's_order": {"agree": 5, "disagree": 0, "too_close_to_tell": 1}, "mean_difference": 1.13, "mean_absolute_difference_as_percent_of_the_mean_size": 29.2, "mean_absolute_difference_in_changes_between_members_as_percent_of_their_mean_size": 3.4}, "r²SCAN against r²SCAN+rVV10": {"on_each_member's_sign": {"agree": 3, "disagree": 0}, "on_each_pair's_order": {"agree": 3, "disagree": 0}, "mean_difference": 0.00333, "mean_absolute_difference_as_percent_of_the_mean_size": 0.1, "mean_absolute_difference_in_changes_between_members_as_percent_of_their_mean_size": 0.7}}}, {"quantity": "the barrier to uniform reversal by the tetragonal structure, in meV per formula unit", "methods_and_checks": ["DFT, from structures that the learned potential PET-MAD proposed. Each semilocal functional has its own relaxations, and any other method is a single point on those of r²SCAN+rVV10. A barrier is its top over the starting state, so it leaves out the larger climb from any lower structure on the way. Barriers have no measured values. The nearest checks against measurements follow, for r²SCAN+rVV10. The steepest slope of a uniform reversal's energy against its polarisation, on the route where it's least, against the coercive fields along c of (111) HfO2 films with Ce, Y or Zr: 7.7 times as large on 5 values (mark 50%). This missed our marks. Films switch by nuclei and moving walls."], "members": [{"member": "n = 0 (Hf32O64)", "r²SCAN+rVV10": 85.6, "r²SCAN": 84.6, "PBEsol": 79.8, "LDA": 78.9, "HSE06": 80.2, "RPA@r²SCAN": 83.9}, {"member": "n = 1 (Hf30AlNbO64)", "r²SCAN+rVV10": 64.6, "r²SCAN": 59.6, "PBEsol": 64.1, "LDA": 65.6, "HSE06": 55.8}, {"member": "n = 2 (Hf28Al2Nb2O64)", "r²SCAN+rVV10": 48.9, "r²SCAN": 42.3, "PBEsol": 50.9, "LDA": 55.7, "HSE06": 38.1}, {"member": "n = 4 (Hf24Al4Nb4O64)", "note": "The polar phase isn't kept in r²SCAN.", "r²SCAN+rVV10": 23.6, "PBEsol": 27.7, "LDA": 33.2, "HSE06": 15.7}], "agreement": {"margin": 2.0, "all methods": {"on_each_member's_sign": {"agree": 4, "disagree": 0}, "on_each_pair's_order": {"agree": 6, "disagree": 0}}, "PBEsol against r²SCAN+rVV10": {"on_each_member's_sign": {"agree": 4, "disagree": 0}, "on_each_pair's_order": {"agree": 6, "disagree": 0}, "mean_difference": -0.05, "mean_absolute_difference_as_percent_of_the_mean_size": 5.6, "mean_absolute_difference_in_changes_between_members_as_percent_of_their_mean_size": 16.0}, "LDA against r²SCAN+rVV10": {"on_each_member's_sign": {"agree": 4, "disagree": 0}, "on_each_pair's_order": {"agree": 6, "disagree": 0}, "mean_difference": 2.68, "mean_absolute_difference_as_percent_of_the_mean_size": 10.8, "mean_absolute_difference_in_changes_between_members_as_percent_of_their_mean_size": 27.1}, "HSE06 against r²SCAN+rVV10": {"on_each_member's_sign": {"agree": 4, "disagree": 0}, "on_each_pair's_order": {"agree": 6, "disagree": 0}, "mean_difference": -8.22, "mean_absolute_difference_as_percent_of_the_mean_size": 14.8, "mean_absolute_difference_in_changes_between_members_as_percent_of_their_mean_size": 8.5}, "r²SCAN against r²SCAN+rVV10": {"on_each_member's_sign": {"agree": 3, "disagree": 0}, "on_each_pair's_order": {"agree": 3, "disagree": 0}, "mean_difference": -4.2, "mean_absolute_difference_as_percent_of_the_mean_size": 6.3, "mean_absolute_difference_in_changes_between_members_as_percent_of_their_mean_size": 15.3}}}, {"quantity": "the barrier to uniform reversal across the cation planes, in meV per formula unit", "methods_and_checks": ["DFT, from structures that the learned potential PET-MAD proposed. Each semilocal functional has its own relaxations, and any other method is a single point on those of r²SCAN+rVV10. A barrier is its top over the starting state, so it leaves out the larger climb from any lower structure on the way. Barriers have no measured values. The nearest checks against measurements follow, for r²SCAN+rVV10. The steepest slope of a uniform reversal's energy against its polarisation, on the route where it's least, against the coercive fields along c of (111) HfO2 films with Ce, Y or Zr: 7.7 times as large on 5 values (mark 50%). This missed our marks. Films switch by nuclei and moving walls."], "members": [{"member": "n = 0 (Hf32O64)", "r²SCAN+rVV10": 167.7, "r²SCAN": 182.0, "PBEsol": 170.5, "LDA": 166.2, "HSE06": 200.1, "RPA@r²SCAN": 180.2}, {"member": "n = 1 (Hf30AlNbO64)", "r²SCAN+rVV10": 159.9, "r²SCAN": 174.3, "PBEsol": 161.3, "LDA": 156.3, "HSE06": 191.3}, {"member": "n = 2 (Hf28Al2Nb2O64)", "r²SCAN+rVV10": 154.0, "r²SCAN": 168.8, "PBEsol": 153.7, "LDA": 150.1, "HSE06": 183.9}, {"member": "n = 4 (Hf24Al4Nb4O64)", "note": "The polar phase isn't kept in r²SCAN.", "r²SCAN+rVV10": 156.7, "PBEsol": 151.7, "LDA": 136.0, "HSE06": 193.7}], "agreement": {"margin": 2.0, "all methods": {"on_each_member's_sign": {"agree": 4, "disagree": 0}, "on_each_pair's_order": {"agree": 4, "disagree": 2}}, "PBEsol against r²SCAN+rVV10": {"on_each_member's_sign": {"agree": 4, "disagree": 0}, "on_each_pair's_order": {"agree": 5, "disagree": 0, "too_close_to_tell": 1}, "mean_difference": -0.275, "mean_absolute_difference_as_percent_of_the_mean_size": 1.5, "mean_absolute_difference_in_changes_between_members_as_percent_of_their_mean_size": 56.7}, "LDA against r²SCAN+rVV10": {"on_each_member's_sign": {"agree": 4, "disagree": 0}, "on_each_pair's_order": {"agree": 5, "disagree": 1}, "mean_difference": -7.42, "mean_absolute_difference_as_percent_of_the_mean_size": 4.7, "mean_absolute_difference_in_changes_between_members_as_percent_of_their_mean_size": 130.7}, "HSE06 against r²SCAN+rVV10": {"on_each_member's_sign": {"agree": 4, "disagree": 0}, "on_each_pair's_order": {"agree": 5, "disagree": 1}, "mean_difference": 32.7, "mean_absolute_difference_as_percent_of_the_mean_size": 20.5, "mean_absolute_difference_in_changes_between_members_as_percent_of_their_mean_size": 50.3}, "r²SCAN against r²SCAN+rVV10": {"on_each_member's_sign": {"agree": 3, "disagree": 0}, "on_each_pair's_order": {"agree": 3, "disagree": 0}, "mean_difference": 14.5, "mean_absolute_difference_as_percent_of_the_mean_size": 9.0, "mean_absolute_difference_in_changes_between_members_as_percent_of_their_mean_size": 3.6}}}, {"quantity": "the barrier on the lowest free path found, in meV per formula unit", "methods_and_checks": ["DFT, from structures that the learned potential PET-MAD proposed. Each semilocal functional has its own relaxations, and any other method is a single point on those of r²SCAN+rVV10. A barrier is its top over the starting state, so it leaves out the larger climb from any lower structure on the way. On a free path the rows of atoms needn't reverse in step, so its barrier depends on the cell's size. The main method is r²SCAN+rVV10. The other methods have only the saddle that is highest in the main one. Barriers have no measured values. The nearest checks against measurements follow, for r²SCAN+rVV10. The steepest slope of a uniform reversal's energy against its polarisation, on the route where it's least, against the coercive fields along c of (111) HfO2 films with Ce, Y or Zr: 7.7 times as large on 5 values (mark 50%). This missed our marks. Films switch by nuclei and moving walls."], "members": [{"member": "n = 0 (Hf32O64)", "r²SCAN+rVV10": 60.9, "r²SCAN": 65.4, "PBEsol": 60.0, "LDA": 59.7}, {"member": "n = 1 (Hf30AlNbO64)", "r²SCAN+rVV10": 59.0, "PBEsol": 56.5, "LDA": 56.5}, {"member": "n = 2 (Hf28Al2Nb2O64)", "r²SCAN+rVV10": 37.5, "PBEsol": 36.9, "LDA": 40.3}, {"member": "n = 4 (Hf24Al4Nb4O64)", "note": "The polar phase isn't kept in r²SCAN. Its own record lists a doubt. In LDA no saddle was found near the free path's top, so it has no value there. In PET-MAD the free path passes through a structure 29 meV per formula unit below both polar states. The barrier that is given counts from the start, and the climb out of that structure is larger. On the free path HSE06 has only a point at the r²SCAN+rVV10 top, and is much lower there. Its own top may lie elsewhere on that path and be higher. The free path's top lies at 0.06 eV a cell in PET-MAD and 0.45 in r²SCAN+rVV10, where an atom has moved 0.35 Å from the path. So the search is a poor guide here, and it wasn't tested that this saddle still joins the two states.", "r²SCAN+rVV10": 14.0, "PBEsol": 17.2, "HSE06": 5.5}]}, {"quantity": "the polarisation that reverses by the tetragonal structure, in μC/cm²", "methods_and_checks": ["DFT, from structures that the learned potential PET-MAD proposed. Each semilocal functional has its own relaxations, and any other method is a single point on those of r²SCAN+rVV10. The nearest checks against measurements follow, for r²SCAN+rVV10. The polarisation by the tetragonal route, against spontaneous ones inferred from Y-doped HfO2 films: 12% off on 3 values (mark 20%). This met our marks. That polarisation, against √3 times the remanent one of (111) HfO2 films with Ce, Y or Zr: 2.1 times as large on 5 values (mark 20%); the changes are 46% off; 2 of 2 go the right way. This missed our marks. A remanent value counts only the part of a film that is polar and switches."], "members": [{"member": "n = 0 (Hf32O64)", "r²SCAN+rVV10": 53.9, "r²SCAN": 52.2, "PBEsol": 54.4, "LDA": 56.9}, {"member": "n = 1 (Hf30AlNbO64)", "r²SCAN+rVV10": 52.0, "r²SCAN": 49.6, "PBEsol": 52.4, "LDA": 55.2}, {"member": "n = 2 (Hf28Al2Nb2O64)", "r²SCAN+rVV10": 49.5, "r²SCAN": 46.4, "PBEsol": 50.1, "LDA": 53.3}, {"member": "n = 4 (Hf24Al4Nb4O64)", "note": "The polar phase isn't kept in r²SCAN.", "r²SCAN+rVV10": 35.6, "PBEsol": 37.7, "LDA": 48.4}], "agreement": {"margin": 0.3, "all methods": {"on_each_member's_sign": {"agree": 4, "disagree": 0}, "on_each_pair's_order": {"agree": 6, "disagree": 0}}, "PBEsol against r²SCAN+rVV10": {"on_each_member's_sign": {"agree": 4, "disagree": 0}, "on_each_pair's_order": {"agree": 6, "disagree": 0}, "mean_difference": 0.9, "mean_absolute_difference_as_percent_of_the_mean_size": 1.9, "mean_absolute_difference_in_changes_between_members_as_percent_of_their_mean_size": 9.1}, "LDA against r²SCAN+rVV10": {"on_each_member's_sign": {"agree": 4, "disagree": 0}, "on_each_pair's_order": {"agree": 6, "disagree": 0}, "mean_difference": 5.7, "mean_absolute_difference_as_percent_of_the_mean_size": 11.9, "mean_absolute_difference_in_changes_between_members_as_percent_of_their_mean_size": 52.3}, "r²SCAN against r²SCAN+rVV10": {"on_each_member's_sign": {"agree": 3, "disagree": 0}, "on_each_pair's_order": {"agree": 3, "disagree": 0}, "mean_difference": -2.4, "mean_absolute_difference_as_percent_of_the_mean_size": 4.6, "mean_absolute_difference_in_changes_between_members_as_percent_of_their_mean_size": 31.8}}}, {"quantity": "the polarisation that reverses across the cation planes, in μC/cm²", "methods_and_checks": ["DFT, from structures that the learned potential PET-MAD proposed. Each semilocal functional has its own relaxations, and any other method is a single point on those of r²SCAN+rVV10. The nearest checks against measurements follow, for r²SCAN+rVV10. The polarisation by the tetragonal route, against spontaneous ones inferred from Y-doped HfO2 films: 12% off on 3 values (mark 20%). This met our marks. That polarisation, against √3 times the remanent one of (111) HfO2 films with Ce, Y or Zr: 2.1 times as large on 5 values (mark 20%); the changes are 46% off; 2 of 2 go the right way. This missed our marks. A remanent value counts only the part of a film that is polar and switches."], "members": [{"member": "n = 0 (Hf32O64)", "r²SCAN+rVV10": 68.2, "r²SCAN": 69.3, "PBEsol": 67.7, "LDA": 67.4}, {"member": "n = 1 (Hf30AlNbO64)", "r²SCAN+rVV10": 70.7, "r²SCAN": 72.4, "PBEsol": 70.3, "LDA": 69.6}, {"member": "n = 2 (Hf28Al2Nb2O64)", "r²SCAN+rVV10": 74.0, "r²SCAN": 76.8, "PBEsol": 73.5, "LDA": 71.9}, {"member": "n = 4 (Hf24Al4Nb4O64)", "note": "The polar phase isn't kept in r²SCAN.", "r²SCAN+rVV10": 83.7, "PBEsol": 81.3, "LDA": 77.2}], "agreement": {"margin": 0.3, "all methods": {"on_each_member's_sign": {"agree": 4, "disagree": 0}, "on_each_pair's_order": {"agree": 6, "disagree": 0}}, "PBEsol against r²SCAN+rVV10": {"on_each_member's_sign": {"agree": 4, "disagree": 0}, "on_each_pair's_order": {"agree": 6, "disagree": 0}, "mean_difference": -0.95, "mean_absolute_difference_as_percent_of_the_mean_size": 1.3, "mean_absolute_difference_in_changes_between_members_as_percent_of_their_mean_size": 12.0}, "LDA against r²SCAN+rVV10": {"on_each_member's_sign": {"agree": 4, "disagree": 0}, "on_each_pair's_order": {"agree": 6, "disagree": 0}, "mean_difference": -2.62, "mean_absolute_difference_as_percent_of_the_mean_size": 3.5, "mean_absolute_difference_in_changes_between_members_as_percent_of_their_mean_size": 36.3}, "r²SCAN against r²SCAN+rVV10": {"on_each_member's_sign": {"agree": 3, "disagree": 0}, "on_each_pair's_order": {"agree": 3, "disagree": 0}, "mean_difference": 1.87, "mean_absolute_difference_as_percent_of_the_mean_size": 2.6, "mean_absolute_difference_in_changes_between_members_as_percent_of_their_mean_size": 29.3}}}]}